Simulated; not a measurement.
{"formula": "Sc5PtGa4", "space_group": "P4/mmm", "property": "plasma frequency and Fermi velocity", "method": {"name": "r²SCAN", "program": "The DFT code and BoltzTraP2 26.3.1", "known_error": "In our tests on 28 metals, its plasma frequencies missed the measured ones by 13% in the median and were mostly too high, most of all in the magnets Fe and FeSn, at 1.7 and 2.6 times the measured."}, "notes": ["BoltzTraP2 interpolated the bands from 128 irreducible k-points. The sums over the Fermi surface are at 300 K, without spin–orbit coupling. The plasma frequency is Drude's, unscreened. All electrons are taken to have one mean free path λ, which isn't calculated. Correlations that make electrons heavier are left out."], "values": {"plasma_frequency_eV": 3.29, "rms_fermi_velocity_1e5_m_per_s": 4.74, "resistivity_times_mean_free_path_1e-16_ohm_m2": 23.1, "lowest_plasma_frequency_eV": 2.29, "highest_plasma_frequency_eV": 3.69, "resistivity_times_mean_free_path_along_best_axis_1e-16_ohm_m2": 18.7, "resistivity_times_mean_free_path_along_worst_axis_1e-16_ohm_m2": 43.3}, "structure": {"cell": {"a": 3.347, "c": 16.475}, "sites": [["Sc", "1a", 0, 0, 0], ["Sc", "2g", 0, 0, 0.2025], ["Sc", "2g", 0, 0, 0.4045], ["Pt", "1d", 0.5, 0.5, 0.5], ["Ga", "2h", 0.5, 0.5, 0.1012], ["Ga", "2h", 0.5, 0.5, 0.3029]], "relaxed_in": "r²SCAN", "starting_structure": "a calculated one from the Alexandria database"}, "ground_state": {"method": "r²SCAN", "program": "dft", "energy_above_hull_meV_per_atom": 47, "magnetic_order": "none"}, "notes_on_the_results": {"notes": ["The plasma frequency is 3.69 eV in the ab plane and 2.29 along c, with a root mean square of 3.29. On their own k-mesh, these sums have 0.34 states per eV and atom at the Fermi level.", "The resistivity times λ is 18.7 × 10⁻¹⁶ Ω m² in the ab plane and 43.3 along c, with a harmonic mean of 23.1."]}, "run_times": {"this_property": ["r²SCAN single point with band energies (10 atoms, 288 k-points, bands at 56 k-points): 18 s on 4 vCPUs (AMD EPYC).", "r²SCAN single point with band energies, 2 runs (10 atoms, 288 k-points): 9 s (bands at 128 k-points) and 17 s (bands at 320 k-points) on 16 vCPUs (AMD EPYC).", "BoltzTraP2, band interpolation and Boltzmann transport, 2 runs (10 atoms, 10 bands): 5 s (56 irreducible k-points) and 5 s (128 irreducible k-points) on 4 vCPUs (AMD EPYC).", "Together these used 8.8 vCPU-minutes."]}}